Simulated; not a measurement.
{"material": "amorphous SiO₂/largely crystalline HfO₂ with an oxide layer of 75% Sn and 25% Nd", "family": "dipole layers between amorphous silica and largely crystalline hafnia", "design": {"dopant": "Sn", "codopant": "Nd", "share": 25}, "added_cations_1e14_per_cm2": {"Nd": 1.81, "Sn": 5.44}, "method": "Learned potentials made this structure. NEP89 quenched the two films, and PET-MAD relaxed them, and then, with every mass set to 25 u, melted the middle of the stack at 5000 K, held it at 3200 K for 4.5 ps, cooled it to 1400 K in 9 ps and then to 100 K, and relaxed it. r²SCAN in our DFT code at 500 eV (PAW, Γ point, dipole correction) then relaxed it for up to 12 steps, towards 0.12 eV/Å. Atoms tagged 0 stayed where the potentials put them, and those tagged 2 moved as one body. The undoped stacks' and crystalline oxides' values were calculated beforehand in our DFT code, with the same PAW files. A threshold shift is the vacuum step of a blank, which is the same stack with a layer of HfO₂, less this stack's. The learned potential is poor for open 4f shells, so it melted La in place of Nd, and only the DFT relaxation tells the two apart. There Nd is trivalent, with its 4f electrons held in the core, so their levels are left out of the gap.", "check_against_measurements": "This method missed its check: for six elements, differences between mean shifts were 0.32 V off, where 0.25 was allowed and predicting no change gives 0.44. That supports a large change's direction, and not its size. The other quantities are unchecked. No measured shift was compared for Nd. No measured shift was compared for Sn.", "limits": "There is no silicon channel, gate metal or fixed charge, and the layer was put at the interface by hand. The potentials have no explicit long-range electrostatics. PET-MAD's energies favour large dipoles more than r²SCAN's do, so it probably exaggerates differences between layers. The slab's free faces can set its gap. The melt's height is fixed by an assumed volume for each oxide, which the added thickness mostly repeats.", "note": "This is one small glass. Its step scatters from glass to glass by 0.6 to 1.2 V, depending on the layer, so only the mean of many is a prediction. A state's shares are as our DFT code divides it among the atoms, and another division would give other shares.", "caution": "Some of these results are doubtful; see the notes after them.", "zero_of_the_shifts": "The blank only adds HfO₂ to HfO₂, which should shift nothing, yet its vacuum step lies 0.26 ± 0.05 V from that of the stack with no layer, for an unknown cause. So the zero of these shifts is unsure by about that much, and those from the blank were mostly more negative than the measured ones. This layer's mean shift is negative from the blank and positive from the stack with no layer, so the calculation doesn't show which way it moves a threshold.", "threshold_shift_of_all_cells_V": {"mean": -0.174, "standard_error": 0.07, "cells": 122, "mean_from_the_stack_with_no_layer": 0.072}, "r2SCAN": {"vacuum_step_hafnia_less_silica_eV": -1.792, "slab_gap_eV": 2.864, "highest_filled_state_shares": {"O": 0.95, "Si": 0.01, "Hf": 0.01, "Sn": 0.01, "Nd": 0.03}, "lowest_empty_state_shares": {"O": 0.62, "Si": 0.01, "Hf": 0.08, "Sn": 0.28, "Nd": 0.02}, "threshold_shift_V": 0.232, "largest_force_left_eV_per_angstrom": 0.094, "dopants": {"Nd": {"effective_coordination_number": 4.72, "oxygen_bond_angstrom": 2.367, "share_of_its_oxygens_on_Si": 0.38, "share_of_its_oxygens_on_Hf": 0.38}, "Sn": {"effective_coordination_number": 5.37, "oxygen_bond_angstrom": 2.051, "share_of_its_oxygens_on_Si": 0.12, "share_of_its_oxygens_on_Hf": 0.76}}, "Si_O_Si_bridges": 44, "oxygens_on_one_Si": 8, "O_O_bonds": 0}, "structure_from_the_learned_potentials": {"cell_angstrom": [10.5, 10.5, 29.0], "elements": "O O Si O O O O Si Si O O Si O O O Si O O Si Si Si O O Si O O O Si O O Si Si O O O O O Si Si O O O Si Si O O Si O O Si O O O O O O O O O Si O Si Si O O O O Si Si O O Si O Hf O Hf O Hf Hf O O Hf Hf O O O O Hf O O O O O O O Hf O Hf O Hf O Hf O O Hf O O Hf O O O Hf O Hf O O O O O Hf O O O Hf O O O O Hf Hf O Hf Hf Hf O O O Hf O O O O O Hf O O Sn O O O O Nd O Sn Nd O O O Sn O O O Sn O Sn Sn O", "tags": "01110100010100111001001000001100110001001010111011101010000110101111011111221112112122221122211211111212211122222222111112111212122112122221122211111111111111111111111", "positions_angstrom": [[2.293, 9.936, 7.091], [7.673, 10.477, 10.009], [5.533, 7.647, 11.979], [2.756, 5.567, 10.616], [10.026, 10.475, 7.296], [7.703, 7.778, 9.474], [7.614, 9.796, 5.988], [3.198, 8.731, 6.497], [0.568, 2.601, 8.564], [3.261, 1.911, 14.662], [9.346, 1.275, 5.199], [3.133, 0.693, 13.571], [1.461, 1.271, 8.572], [9.196, 4.045, 5.331], [5.008, 3.124, 12.232], [6.881, 6.379, 9.57], [5.859, 6.498, 10.839], [6.15, 9.936, 8.143], [1.002, 10.329, 7.991], [4.35, 2.035, 11.231], [3.392, 6.002, 7.373], [3.493, 7.612, 7.65], [7.109, 4.598, 12.586], [0.441, 7.893, 5.696], [5.853, 1.203, 6.181], [0.282, 7.858, 7.338], [1.754, 5.787, 7.44], [6.083, 5.442, 6.638], [1.005, 1.523, 16.07], [5.222, 0.807, 10.59], [0.398, 6.431, 8.148], [9.341, 2.633, 6.12], [7.807, 5.127, 10.013], [3.628, 2.966, 10.138], [2.081, 8.043, 5.425], [0.166, 2.857, 7.022], [4.703, 9.292, 6.015], [2.912, 4.287, 9.606], [6.062, 10.117, 6.527], [10.09, 9.16, 5.115], [3.216, 1.282, 12.082], [6.029, 2.026, 8.642], [2.686, 6.767, 11.712], [9.2, 10.286, 5.891], [0.886, 9.405, 9.364], [1.41, 3.859, 9.153], [0.354, 8.292, 10.396], [9.614, 5.577, 7.553], [5.425, 4.466, 14.598], [6.064, 3.607, 13.364], [9.922, 2.216, 9.646], [6.267, 6.156, 8.082], [3.936, 7.813, 11.634], [4.55, 5.86, 6.172], [4.905, 9.184, 18.292], [10.116, 6.56, 5.185], [7.469, 5.895, 5.865], [5.995, 3.833, 6.642], [8.076, 2.392, 7.1], [6.283, 0.58, 9.37], [4.108, 9.913, 13.802], [9.087, 5.544, 5.976], [9.375, 2.297, 11.181], [3.85, 4.76, 8.343], [9.443, 8.754, 11.074], [9.585, 3.906, 11.627], [1.412, 7.878, 11.587], [7.894, 8.967, 10.573], [6.465, 2.39, 7.124], [7.732, 2.571, 10.983], [0.246, 6.812, 9.681], [7.998, 4.172, 11.307], [6.579, 9.589, 20.205], [8.184, 0.423, 19.646], [4.708, 0.458, 21.875], [8.2, 1.72, 23.454], [2.43, 10.466, 17.761], [0.703, 6.811, 19.95], [3.143, 1.531, 16.704], [6.446, 2.871, 23.883], [5.923, 7.233, 16.548], [5.172, 8.811, 15.1], [9.946, 4.306, 22.352], [8.767, 1.269, 15.761], [4.708, 5.708, 21.87], [9.953, 0.43, 23.828], [1.197, 0.464, 21.871], [4.702, 6.968, 23.451], [6.59, 2.977, 16.661], [0.43, 3.042, 13.947], [9.956, 8.121, 23.881], [8.204, 8.436, 22.068], [4.705, 8.435, 22.063], [3.433, 6.99, 19.129], [4.45, 1.801, 18.462], [4.701, 1.72, 23.454], [2.68, 3.495, 17.104], [8.25, 5.546, 19.791], [6.75, 2.232, 13.886], [4.854, 0.22, 19.708], [3.29, 8.273, 15.972], [1.198, 1.721, 23.453], [8.657, 7.793, 17.086], [1.197, 3.188, 22.062], [1.199, 6.971, 23.448], [1.242, 8.516, 18.949], [0.548, 6.386, 15.385], [9.566, 5.883, 16.608], [6.457, 0.43, 23.826], [4.7, 3.182, 22.059], [2.95, 5.678, 23.813], [9.953, 9.558, 22.355], [8.196, 5.714, 21.871], [2.949, 4.301, 22.349], [8.198, 3.187, 22.064], [1.192, 5.711, 21.868], [2.996, 10.015, 20.258], [2.959, 4.452, 20.105], [6.492, 4.33, 20.219], [6.418, 5.168, 16.212], [0.972, 5.909, 18.259], [2.95, 8.118, 23.879], [8.415, 2.238, 18.668], [4.701, 5.65, 19.703], [9.885, 9.964, 20.328], [6.451, 5.679, 23.827], [7.918, 5.235, 17.873], [6.45, 8.12, 23.885], [1.558, 3.996, 18.654], [6.456, 9.554, 22.357], [8.208, 0.463, 21.873], [1.118, 0.068, 19.49], [6.702, 8.181, 18.188], [6.449, 4.305, 22.354], [8.163, 5.411, 15.356], [9.948, 2.872, 23.881], [2.95, 0.429, 23.822], [8.202, 6.968, 23.455], [2.949, 2.87, 23.879], [6.443, 6.848, 19.616], [9.971, 0.104, 17.953], [1.202, 8.438, 22.057], [9.947, 5.68, 23.823], [2.953, 9.554, 22.354], [10.412, 3.987, 17.08], [5.564, 7.541, 13.608], [6.241, 2.971, 18.634], [10.07, 4.674, 20.184], [7.484, 10.071, 17.899], [2.462, 6.197, 13.202], [9.339, 7.219, 19.788], [1.503, 8.185, 14.274], [9.772, 1.168, 12.25], [8.893, 9.66, 16.389], [1.868, 4.284, 14.754], [6.431, 1.548, 20.012], [10.098, 9.625, 14.825], [7.039, 9.748, 15.284], [6.648, 1.274, 15.566], [4.895, 0.464, 16.124], [1.646, 0.044, 13.669], [5.225, 4.708, 18.0], [9.964, 2.058, 17.31], [6.697, 8.767, 11.67], [3.018, 8.512, 17.935], [0.006, 1.129, 14.172], [0.917, 2.082, 18.968]]}, "structure_after_r2SCAN": {"cell_angstrom": [10.5, 10.5, 29.0], "elements": "O O Si O O O O Si Si O O Si O O O Si O O Si Si Si O O Si O O O Si O O Si Si O O O O O Si Si O O O Si Si O O Si O O Si O O O O O O O O O Si O Si Si O O O O Si Si O O Si O Hf O Hf O Hf Hf O O Hf Hf O O O O Hf O O O O O O O Hf O Hf O Hf O Hf O O Hf O O Hf O O O Hf O Hf O O O O O Hf O O O Hf O O O O Hf Hf O Hf Hf Hf O O O Hf O O O O O Hf O O Sn O O O O Nd O Sn Nd O O O Sn O O O Sn O Sn Sn O", "tags": "01110100010100111001001000001100110001001010111011101010000110101111011111221112112122221122211211111212211122222222111112111212122112122221122211111111111111111111111", "positions_angstrom": [[2.293, 9.936, 7.091], [7.712, 10.478, 9.971], [5.558, 7.632, 11.888], [2.773, 5.517, 10.6], [10.026, 10.475, 7.296], [7.759, 7.777, 9.432], [7.614, 9.796, 5.988], [3.198, 8.731, 6.497], [0.568, 2.601, 8.564], [3.264, 1.812, 14.469], [9.346, 1.275, 5.199], [3.123, 0.581, 13.392], [1.461, 1.271, 8.572], [9.196, 4.045, 5.331], [4.896, 3.074, 12.124], [6.939, 6.379, 9.529], [5.902, 6.486, 10.776], [6.15, 9.936, 8.143], [1.002, 10.329, 7.991], [4.296, 1.963, 11.113], [3.392, 6.002, 7.373], [3.493, 7.612, 7.65], [7.014, 4.56, 12.462], [0.441, 7.893, 5.696], [5.853, 1.203, 6.181], [0.282, 7.858, 7.338], [1.754, 5.787, 7.44], [6.083, 5.442, 6.638], [1.018, 1.395, 15.901], [5.224, 0.747, 10.549], [0.398, 6.431, 8.148], [9.341, 2.633, 6.12], [7.854, 5.116, 9.952], [3.594, 2.886, 10.009], [2.081, 8.043, 5.425], [0.166, 2.857, 7.022], [4.703, 9.292, 6.015], [2.902, 4.254, 9.571], [6.062, 10.117, 6.527], [10.09, 9.16, 5.115], [3.146, 1.178, 11.909], [6.029, 2.026, 8.642], [2.73, 6.733, 11.666], [9.2, 10.286, 5.891], [0.911, 9.394, 9.363], [1.384, 3.87, 9.149], [0.375, 8.283, 10.392], [9.614, 5.577, 7.553], [5.334, 4.369, 14.462], [5.987, 3.543, 13.216], [9.905, 2.203, 9.612], [6.267, 6.156, 8.082], [3.96, 7.788, 11.531], [4.55, 5.86, 6.172], [4.932, 9.062, 18.045], [10.116, 6.56, 5.185], [7.469, 5.895, 5.865], [5.995, 3.833, 6.642], [8.076, 2.392, 7.1], [6.308, 0.575, 9.352], [4.118, 9.822, 13.629], [9.087, 5.544, 5.976], [9.325, 2.258, 11.128], [3.85, 4.76, 8.343], [9.466, 8.745, 11.066], [9.528, 3.851, 11.614], [1.437, 7.84, 11.583], [7.928, 8.968, 10.534], [6.465, 2.39, 7.124], [7.69, 2.542, 10.892], [0.26, 6.804, 9.682], [7.964, 4.137, 11.232], [6.602, 9.462, 19.957], [8.213, 0.311, 19.404], [4.732, 0.324, 21.626], [8.224, 1.586, 23.205], [2.472, 10.358, 17.548], [0.71, 6.709, 19.708], [3.143, 1.452, 16.485], [6.47, 2.737, 23.634], [5.925, 7.137, 16.375], [5.172, 8.751, 14.958], [9.97, 4.172, 22.102], [8.786, 1.184, 15.533], [4.731, 5.574, 21.62], [9.977, 0.296, 23.579], [1.221, 0.33, 21.621], [4.726, 6.834, 23.202], [6.62, 2.871, 16.447], [0.516, 2.942, 13.767], [9.98, 7.987, 23.632], [8.227, 8.302, 21.819], [4.729, 8.301, 21.813], [3.434, 6.892, 18.943], [4.449, 1.708, 18.255], [4.725, 1.586, 23.205], [2.687, 3.43, 16.854], [8.271, 5.412, 19.55], [6.717, 2.173, 13.683], [4.868, 0.101, 19.456], [3.267, 8.164, 15.776], [1.222, 1.587, 23.204], [8.67, 7.678, 16.848], [1.221, 3.054, 21.812], [1.223, 6.837, 23.199], [1.234, 8.409, 18.693], [0.561, 6.245, 15.177], [9.543, 5.766, 16.345], [6.481, 0.296, 23.576], [4.724, 3.048, 21.81], [2.973, 5.544, 23.564], [9.977, 9.424, 22.105], [8.22, 5.58, 21.622], [2.972, 4.167, 22.1], [8.221, 3.053, 21.814], [1.216, 5.577, 21.619], [3.016, 9.866, 20.014], [2.986, 4.319, 19.865], [6.513, 4.197, 19.98], [6.404, 5.097, 16.011], [1.014, 5.798, 18.038], [2.974, 7.984, 23.63], [8.426, 2.144, 18.459], [4.71, 5.54, 19.47], [9.91, 9.838, 20.088], [6.475, 5.544, 23.578], [7.917, 5.126, 17.636], [6.474, 7.986, 23.635], [1.574, 3.892, 18.425], [6.48, 9.42, 22.108], [8.232, 0.329, 21.623], [1.133, -0.041, 19.251], [6.744, 8.06, 17.999], [6.473, 4.171, 22.104], [8.128, 5.322, 15.108], [9.972, 2.738, 23.632], [2.974, 0.295, 23.572], [8.226, 6.834, 23.206], [2.973, 2.736, 23.63], [6.452, 6.713, 19.402], [9.96, 0.01, 17.74], [1.226, 8.304, 21.808], [9.971, 5.546, 23.574], [2.977, 9.42, 22.105], [10.412, 3.891, 16.851], [5.587, 7.462, 13.505], [6.251, 2.856, 18.403], [10.091, 4.548, 19.932], [7.495, 9.96, 17.676], [2.543, 6.162, 13.159], [9.342, 7.095, 19.523], [1.494, 8.096, 14.153], [9.698, 1.09, 12.164], [8.886, 9.56, 16.168], [1.915, 4.264, 14.605], [6.449, 1.414, 19.76], [10.127, 9.511, 14.656], [7.056, 9.669, 15.068], [6.664, 1.185, 15.335], [4.919, 0.379, 15.929], [1.648, -0.08, 13.528], [5.226, 4.592, 17.778], [9.964, 1.966, 17.094], [6.712, 8.766, 11.609], [3.036, 8.408, 17.738], [0.037, 1.054, 14.013], [0.939, 1.973, 18.743]]}, "notes_on_the_results": {"known_limit": "Where our DFT code holds a lanthanide's 4f shell in the core, it uses pslibrary's PAW files with an added f projector. That projector was set by agreement with VASP, so a repeat in VASP isn't wholly independent. "}, "run_times": ["melt and quench of 2 cells with the learned potential PET-MAD, 64 runs (167 atoms): 2,183 to 5,127 s each on 4 vCPUs (AMD EPYC, Intel Xeon).", "r²SCAN relaxation in our DFT code, 128 runs (167 atoms): 126 to 1,354 s each on 16 vCPUs (AMD EPYC, Intel Xeon).", "HSE06 single point in our DFT code, 3 runs (167 atoms): 932 to 1,155 s each on 16 vCPUs (Intel Xeon)."]}